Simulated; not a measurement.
{"formula": "SbAsO3", "space_group": "P2_1/c", "property": "point defect", "of": {"defect": "interstitial H"}, "method": {"name": "HSE06 supercell at one k-point, with the atoms held where r²SCAN+rVV10 left them after a search in PBEsol, and corrected for its size", "program": "VASP 6.6.1, with our DFT code for the band gap and the permittivities, and pydefect 0.10.1 for the correction", "known_error": "Hydrogen's levels were 0.09 eV from measured ones on average in eight semiconductors, though in wide gaps it came out deep where a shallow state is also seen."}, "notes": ["Charges from +1 to −1 were calculated, in a supercell of 80 atoms whose images lie 10.2 Å apart. There, at one mean-value k-point, away from Γ, VASP relaxed eleven defect structures with PBEsol, and then, with r²SCAN+rVV10, the best at each charge that the defect held. A relaxation stops, often at its first step in the second functional, once it is predicted to gain under 4 meV more in the first or 8 meV in the second, and that gain is counted. One that runs out of steps may have up to 50 meV left. The size correction (after Kumagai and Oba) uses a static permittivity of 7.3 to 11.3 by axis.", "Only its likeliest places were calculated, so a lower one may have been missed. Only the nearest neighbours are listed, so longer bonds may be left out.", "The remaining notes are on the crystal's structure and ground state.", "The gap in r²SCAN+rVV10 is typically 20 to 30% too narrow, by our tests."], "caution": "Some of these results are doubtful; see the notes after them.", "structure": {"cell": {"a": 4.553, "b": 13, "c": 6.735, "beta": 127.26}, "sites": [["Sb", "4e", 0.1846, 0.1444, 0.1772], ["As", "4e", 0.2801, 0.094, 0.7442], ["O", "4e", 0.0162, 0.5935, 0.6658], ["O", "4e", 0.1369, 0.2102, 0.5687], ["O", "4e", 0.3452, 0.6396, 0.4526]], "relaxed_in": "r²SCAN+rVV10", "starting_structure": "a measured one from the Crystallography Open Database"}, "values": {"host_band_gap_eV": 4.5, "stable_charges": [1, -1], "transition_levels": [{"charges": "+1/-1", "above_valence_band_eV": 3.18, "below_conduction_band_eV": 1.32}]}, "ground_state": {"method": "r²SCAN+rVV10", "program": "our DFT code", "energy_above_hull_meV_per_atom": 0, "magnetic_order": "none"}, "notes_on_the_results": {"notes": ["VASP then ran HSE06 on three of the defect's structures and on the perfect cell, with the atoms held. Those are the states that were stable in r²SCAN or might become so, and the hybrid hasn't tested any other charge. The valence-band top is the perfect cell's highest level, moved by r²SCAN's step from its k-point to the true top, and the gap of 4.5 eV is HSE06's by our DFT code. These values leave out spin–orbit coupling, which narrows the ground state's gap by 0.03 eV.", "As the Fermi level rises through the gap, the defect's charge goes from +1 to −1. (+1/−1) lies 3.18 eV above the valence-band top and 1.32 eV below the conduction-band bottom. It takes more than one electron at once (negative U), and there the charge 0 lies 0.14 eV higher.", "Counting from the valence-band top, the study from r²SCAN+rVV10's energies, in the same gap, has (+1/−1) at 3.06 eV.", "At a charge of +1, it has 1 O at 0.99 Å. At a charge of −1, it has 1 Sb at 1.73 Å, and one O atom has moved 0.7 Å away from it.", "HSE06 often makes so wide a gap too narrow, by a few tenths of an eV or, in the widest, by over 2 eV, so levels may lie further from one edge or both than is given, and one just inside the true gap may be missed."]}, "run_times": {"this_property": ["Our DFT code, r²SCAN single point (20 atoms, 30 k-points): 13 s on 4 vCPUs (AMD EPYC).", "Our DFT code, r²SCAN single point (20 atoms, 112 k-points): 9 s on 16 vCPUs (AMD EPYC).", "Our DFT code, r²SCAN single point with band energies, 2 runs (20 atoms, 30 k-points): 9 s (bands at 48 k-points) and 10 s (bands at 83 k-points) on 16 vCPUs (AMD EPYC).", "Our DFT code, r²SCAN single point with band energies, 2 runs (20 atoms): 17 s (30 k-points, bands at 20 k-points) and 18 s (72 k-points, bands at 4 k-points) on 4 vCPUs (AMD EPYC).", "Our DFT code, HSE06 single point with band energies (20 atoms, 16 k-points, bands at 3 k-points): 73 s on 16 vCPUs (AMD EPYC).", "Our DFT code, r²SCAN DFPT Γ-point phonons, permittivity and Born charges with their ground state (20 atoms, 30 k-points, further k-points of its own for the field's response): 62 s on 16 vCPUs (AMD EPYC).", "pydefect, finite-size charge corrections, 13 runs: 2 to 3 s each on 4 vCPUs (AMD EPYC), summing to 28 s.", "Its runs, timed or not, include those on the perfect crystal, and the semilocal search for the defect's structures."]}}